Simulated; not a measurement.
{"formula": "Au5In2Al", "space_group": "Cm", "property": "plasma frequency and Fermi velocity", "method": {"name": "r²SCAN", "program": "The DFT code and BoltzTraP2 26.3.1", "known_error": "In our tests on 28 metals, its plasma frequencies missed the measured ones by 13% in the median and were mostly too high, most of all in the magnets Fe and FeSn, at 1.7 and 2.6 times the measured."}, "notes": ["BoltzTraP2 interpolated the bands from 3263 irreducible k-points. The sums over the Fermi surface are at 300 K, without spin–orbit coupling. The plasma frequency is Drude's, unscreened. All electrons are taken to have one mean free path λ, which isn't calculated. Correlations that make electrons heavier are left out."], "values": {"plasma_frequency_eV": 5.53, "rms_fermi_velocity_1e5_m_per_s": 8.66, "resistivity_times_mean_free_path_1e-16_ohm_m2": 14.8, "lowest_plasma_frequency_eV": 5.26, "highest_plasma_frequency_eV": 5.78, "resistivity_times_mean_free_path_along_best_axis_1e-16_ohm_m2": 13.7, "resistivity_times_mean_free_path_along_worst_axis_1e-16_ohm_m2": 16.2}, "structure": {"cell": {"a": 6.512, "b": 8.843, "c": 6.036, "beta": 115.48}, "sites": [["Au", "2a", 0, 0, 0], ["Au", "2a", 0.2699, 0, 0.7291], ["Au", "2a", 0.5321, 0, 0.4502], ["Au", "4b", 0.3244, 0.2357, 0.097], ["In", "4b", 0.3911, 0.2819, 0.5971], ["Al", "2a", 0.6582, 0, 0.107]], "relaxed_in": "r²SCAN", "starting_structure": "a calculated one from the Alexandria database"}, "ground_state": {"method": "r²SCAN", "program": "dft", "energy_above_hull_meV_per_atom": 67, "magnetic_order": "none"}, "notes_on_the_results": {"notes": ["The plasma frequency is 5.78 eV at 14° from a, 5.53 along b and 5.26 at 14° from the normal to the ab plane, with a root mean square of 5.53. On their own k-mesh, these sums have 0.31 states per eV and atom at the Fermi level.", "The resistivity times λ is 13.7 × 10⁻¹⁶ Ω m² at 3° from a, 14.8 along b and 16.2 at 3° from the normal to the ab plane, with a harmonic mean of 14.8."]}, "run_times": {"this_property": ["r²SCAN single point with band energies, 9 runs (8 atoms, 294 k-points): from 17 s (bands at 149 k-points) to 39 s (bands at 1,087 k-points) on 16 vCPUs (AMD EPYC), summing to 4.4 min.", "BoltzTraP2, band interpolation and Boltzmann transport, 3 runs (8 atoms, 6 bands): from 13 s (149 irreducible k-points) to 22 s (1,080 irreducible k-points) on 4 vCPUs (AMD EPYC), summing to 50 s.", "BoltzTraP2, band interpolation and Boltzmann transport (8 atoms, 6 bands, 3,263 irreducible k-points): 32 s on 32 vCPUs (AMD EPYC).", "Together these used 91 vCPU-minutes."]}}